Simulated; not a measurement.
{"formula": "Zr2IrP", "space_group": "P2_1/m", "property": "relaxed structure and formation energy", "method": {"name": "r²SCAN", "program": "dft", "known_error": "On compounds other than oxides and halides in our tests, it missed measured formation enthalpies by 0.06 eV per atom and volumes by 1.6% on average. Its competing phases and elements may have used any of our builds. Put on one zero, their energies agreed within 0.13 meV per atom in nine of ten, but about one magnetic run in fifty ended in another state."}, "notes": ["A learned potential took the relaxation's first steps, and DFT finished it. No distortion of lower symmetry was looked for, except any that an order of spins or orbitals brings, so the crystal may be unstable against one.", "The values with spin–orbit coupling rest on a further run, with no atom moved. All the others leave it out.", "The hull is built from a list of measured and predicted phases of these elements, in the same method. Most of those were relaxed by a learned potential and then loosely by DFT, which in a few left the potential's cell as it was.", "In our tests the cohesive energies of 22 transition metals missed by 0.4 eV per atom on average, and a compound carries its elements' errors in proportion.", "The states at the Fermi level are averaged over about 0.1 eV.", "A label such as Zr1 counts that element's sites, in the structure's order.", "The formation energy is relative to ω-Zr (lower in r²SCAN than its usual form), fcc Ir and black P (measured enthalpies usually start from red P or else from white P, which lies higher).", "Our list of phases has no other structure of this formula, so none was compared."], "values": {"formation_energy_eV_per_atom": -1.198, "energy_above_hull_meV_per_atom": 67, "cohesive_energy_eV_per_atom": 6.67, "band_gap_eV": 0.0, "states_at_fermi_level_per_eV_per_atom": 0.6, "unenhanced_sommerfeld_coefficient_mJ_per_K2_per_mol_of_atoms": 1.42, "density_g_per_cm3": 9.26, "volume_Å3_per_atom": 18.18, "magnetic_order": "none", "formation_energy_with_spin_orbit_eV_per_atom": -1.199, "band_gap_with_spin_orbit_eV": 0.0, "states_at_fermi_level_with_spin_orbit_per_eV_per_atom": 0.59, "dimensions_of_bonding": 3, "is_polar": false, "nearest_neighbours_Å": {"Ir–P": 2.51, "Zr–P": 2.7, "Zr–Ir": 2.73}, "neighbours": {"Zr1": "4 P (1 at 2.70, 2 at 2.79 and 1 at 2.93 Å), 3 Ir (2 at 2.76 and 1 at 2.96 Å) and 6 Zr (4 at 3.42 and 2 at 3.50 Å)", "Zr2": "4 Ir (1 at 2.73, 2 at 2.74 and 1 at 2.98 Å), 3 P (2 at 2.83 and 1 at 2.98 Å) and 6 Zr (2 at 3.34, 2 at 3.42 and 2 at 3.48 Å)", "Ir": "2 P at 2.51 Å and 7 Zr at 2.73 to 2.98 Å", "P": "2 Ir at 2.51 Å and 7 Zr at 2.70 to 2.98 Å"}, "shortest_distances_of_other_pairs_Å": {"Ir–Ir": 3.81}, "lowest_mixture_of_other_formulas": [{"formula": "ZrIr", "space_group": "Cmcm", "share_of_atoms": 0.5, "formation_energy_eV_per_atom": -0.972, "structure_is_from": "the Materials Project"}, {"formula": "ZrP", "space_group": "P6_3/mmc", "share_of_atoms": 0.5, "formation_energy_eV_per_atom": -1.557, "structure_is_from": "the Materials Project"}], "energy_above_that_mixture_meV_per_atom": 67}, "structure": {"cell": {"a": 5.322, "b": 3.815, "c": 7.6, "beta": 109.48}, "sites": [["Zr", "2e", 0.2076, 0.25, 0.4222], ["Zr", "2e", 0.7265, 0.25, 0.9336], ["Ir", "2e", 0.1334, 0.25, 0.7911], ["P", "2e", 0.6242, 0.25, 0.2954]], "relaxed_in": "r²SCAN", "before_relaxation": {"source": "a guess, made by putting other elements into another crystal's structure, and relaxing or resizing it with learned potentials", "space_group": "P2_1/m", "cell": {"a": 5.309, "b": 3.813, "c": 7.588, "beta": 109.33}, "sites": [["Zr", "2e", 0.2072, 0.25, 0.4191], ["Zr", "2e", 0.7287, 0.25, 0.9354], ["Ir", "2e", 0.1355, 0.25, 0.7881], ["P", "2e", 0.6217, 0.25, 0.2967]]}}, "notes_on_the_results": {"notes": ["Through its 4 P, Zr1 shares edges with 5 Zr, and corners with 14 Zr (Zr–P–Zr 77 to 156°). Through its 3 P, Zr2 shares edges with 3 Zr, and corners with 12 Zr (Zr–P–Zr 77 to 156°). That count leaves out Ir.", "The relaxed crystal is itself among the listed phases, one built by analogy with a form of Zr₂CoP.", "No lower state came from starting with parallel or opposed spins."]}, "run_times": {"relaxation_and_ground_state": ["The learned potential PET-MAD, first guess at the structure, which DFT may not use (8 atoms): 10 s on 4 vCPUs (AMD EPYC).", "r²SCAN single point, 8 runs (8 atoms): from 8 s (240 k-points, light settings) to 22 s (240 k-points, spin-polarised, light settings) on 4 vCPUs, summing to 2.0 min.", "r²SCAN single point, 5 runs: from 6 s (8 atoms, 630 k-points) to 15 s (16 atoms, 120 k-points, spin-polarised, light settings) on 16 vCPUs, summing to 62 s.", "r²SCAN relaxation (8 atoms, 270 k-points, 6 steps): 8 s on 16 vCPUs (AMD EPYC).", "r²SCAN single point with band energies (8 atoms, 288 k-points, bands at 452 k-points): 10 s on 16 vCPUs (AMD EPYC).", "r²SCAN single point with density of states (8 atoms, 150 k-points, 1,200-point k-mesh for the density of states): 7 s on 16 vCPUs (AMD EPYC).", "r²SCAN+SOC single point with density of states (8 atoms, 150 k-points, 1,200-point k-mesh for the density of states): 21 s on 16 vCPUs (AMD EPYC).", "Together these used 38 vCPU-minutes."]}}